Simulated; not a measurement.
{"formula": "LiCaCeCl6", "space_group": "P-31c", "property": "magnetic ground state among collinear orders", "method": {"name": "r²SCAN+U (U = 1 eV on Ce)", "program": "dft", "known_error": "On oxides and halides of Ce and uranium we have tested it on only two measured magnets, which are too few to give its error."}, "notes": ["The moments are spins alone, and a site's is that within a sphere whose radius is about 0.4 of its atom's shortest bond.", "This is the lowest state found from seven collinear starts.", "The electrons with a U may settle in several states, and this is the lowest that a search found in this cell. The moment on Ce is the spin alone, without the orbital moment, which opposes the spin and is usually larger.", "In our tests on UO₂, CeO₂ and CeF₃, the gap in r²SCAN+U was about 1 to 3 eV too narrow (against the measured gaps in Chen and Kaltsoyannis, J. Phys. Chem. C 126, 11426, 2022; Lukens et al., Chemical Science, 2023; and Itoh et al., Journal of Luminescence, 2009)."], "caution": "Some of these results are doubtful; see the notes after them.", "values": {"magnetic_order": "ferromagnetic", "kind_of_order_is_decided_in_this_method": false, "net_moment_μB_per_formula_unit": 1.0, "magnetisation_T": 0.049, "site_moments_μB": {"Ce": 0.99}}, "structure": {"cell": {"a": 6.736, "c": 12.21}, "sites": [["Li", "2c", "1/3", "2/3", 0.25], ["Ca", "2b", 0, 0, 0], ["Ce", "2d", "2/3", "1/3", 0.25], ["Cl", "12i", 0.0199, 0.3486, 0.1273]], "relaxed_in": "r²SCAN+U (U = 1 eV on Ce)", "starting_structure": "a calculated one from the Alexandria database"}, "ground_state": {"method": "r²SCAN+U", "program": "dft", "energy_above_hull_meV_per_atom": 44}, "notes_on_the_results": {"notes": ["The lowest orders that were compared lie within 1 meV per magnetic atom of each other, so in this method the crystal would order only below about 10 K, if at all, unless other pairs of spins couple more strongly.", "The magnetic order is undecided, since the lowest states are too close to rank with confidence. One of them has opposed spins and no net moment, and the values are for another."]}}